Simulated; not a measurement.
{"formula": "Bi2OS2", "space_group": "Cmc2_1", "property": "lattice thermal conductivity", "of": {"temperature_K": 300}, "method": {"name": "the phonons' Boltzmann equation with three-phonon, four-phonon and isotope scattering, and wave-like tunnelling between branches, on forces from r²SCAN", "program": "The DFT code, phono3py 4.13 and FourPhonon 1.3, with our own scripts for the force constants", "known_error": "In our test of r²SCAN near 300 K on 7 crystals with such strongly damped phonons, it was typically a factor of 1.4 from the measured value, and mostly too low."}, "notes": ["The crystal is taken as perfectly ordered, and any mixing of its elements on one kind of site, as in a solid solution, would usually lower the conductivity, and greatly if their masses differ widely.", "The conductivity is a mean over directions, for the perfect lattice as it is at 0 K, whether or not that survives to this temperature.", "The force constants were fitted to the forces in 142 randomly displaced supercells, with Born charges found by perturbation theory with r²SCAN.", "The strongest bonds set the cubic forces' share, which says little of a loosely held atom.", "The carriers' medians are weighted by the heat that each mode carries, and that of the free path needn't be the product of the other two. These medians follow whichever modes still carry the heat, so more scattering can raise them.", "The carriers' speed along a direction is only its part that way, and the figures that name no direction are of the mean.", "Branches are counted from the lowest at each wavevector.", "The phonons' mesh has 810 wavevectors, and a listed mode's share of the heat is that of all its equivalent wavevectors together. The modes nearest Γ also stand for the longer waves that the mesh misses, so their shares, and those of the lowest frequencies, depend on the mesh.", "Tunnelling between branches is in the conductivity, and is left out of the shares of the heat and of the medians.", "The grains' walls are taken to scatter every phonon. The values by axis within one grain have the bulk crystal's tunnelling.", "An element's sites are numbered in the order in which the structure lists them.", "Wavevectors q are in the reciprocal axes of the conventional cell. After ≡ comes the shortest equivalent one.", "The vibrations are calculated without spin–orbit coupling, which can shift them with such heavy atoms.", "The remaining notes are on the crystal's structure and ground state.", "Without spin–orbit coupling, the gap in r²SCAN of a compound of Pb, Bi or Po can be far wider than the real one, as it is in PbTe and Bi₂Te₃.", "With spin–orbit coupling a gap in r²SCAN is usually too narrow, so it needn't be nearer the real one than the gap without."], "caution": "Some of these results are doubtful; see the notes after them.", "values": {"conductivity_W_per_m_K": 1.3, "conductivity_by_axis_W_per_m_K": {"a": 2.0, "b": 0.89, "c": 0.93}, "isotopically_pure_conductivity_W_per_m_K": 1.3, "conductivity_in_100_nm_grains_W_per_m_K": 1.1, "conductivity_by_axis_within_one_100_nm_grain_W_per_m_K": {"a": 1.7, "b": 0.75, "c": 0.73}, "frequency_below_which_heat_is_carried_in_100_nm_grains_cm-1": {"50%": 38, "90%": 179}, "percent_of_heat_by_the_lowest_three_branches_in_100_nm_grains": 58, "lattice_thermal_diffusivity_mm2_per_s": 0.76, "isochoric_heat_capacity_MJ_per_m3_K": 1.68, "heat_carriers": {"median_free_path_nm": 13, "median_speed_km_per_s": 1.6, "median_lifetime_ps": 8.0, "percent_of_heat_capacity_that_carries_half_the_heat": 1.1}, "heat_carriers_along_the_best_direction": {"median_speed_km_per_s": 1.4, "median_lifetime_ps": 5.2, "percent_of_heat_capacity_that_carries_half_the_heat": 1.7}, "heat_carriers_along_the_worst_direction": {"median_speed_km_per_s": 1.4, "median_lifetime_ps": 13, "percent_of_heat_capacity_that_carries_half_the_heat": 0.21}, "frequency_below_which_heat_is_carried_cm-1": {"50%": 30, "90%": 153}, "percent_of_heat_by_frequency_cm-1": {"0 to 25": 39, "25 to 50": 30, "50 to 75": 11, "75 to 100": 5, "100 to 125": 2, "125 to 150": 3, "150 to 175": 2, "175 to 200": 2, "200 to 225": 1, "225 to 250": 1, "over 250": 4}, "percent_of_heat_by_branch": {"1": 28, "2": 18, "3": 20, "4": 4, "5": 4, "6": 2, "7 to 30": 25}, "modes_that_carry_the_most_heat": [{"branch": 3, "at": "q = (0, 0, 1/9)", "equivalent_wavevectors": 2, "frequency_cm-1": 14, "speed_km_per_s": 2.7, "lifetime_ps": 66, "percent_of_heat": 3.2}, {"branch": 1, "at": "q = (1/15, 1/3, 1/9)", "equivalent_wavevectors": 8, "frequency_cm-1": 15, "speed_km_per_s": 1.7, "lifetime_ps": 33, "percent_of_heat": 2.7}, {"branch": 1, "at": "q = (1/15, 0, 0)", "equivalent_wavevectors": 2, "frequency_cm-1": 11, "speed_km_per_s": 2.0, "lifetime_ps": 84, "percent_of_heat": 2.6}, {"branch": 3, "at": "q = (1/15, 0, 1/9)", "equivalent_wavevectors": 4, "frequency_cm-1": 27, "speed_km_per_s": 3.4, "lifetime_ps": 16, "percent_of_heat": 2.4}, {"branch": 1, "at": "q = (1/15, 0, 1/9)", "equivalent_wavevectors": 4, "frequency_cm-1": 13, "speed_km_per_s": 1.7, "lifetime_ps": 61, "percent_of_heat": 2.3}, {"branch": 3, "at": "q = (1/15, 0, 0)", "equivalent_wavevectors": 2, "frequency_cm-1": 22, "speed_km_per_s": 3.7, "lifetime_ps": 18, "percent_of_heat": 2.0}, {"branch": 2, "at": "q = (0, 0, 1/9)", "equivalent_wavevectors": 2, "frequency_cm-1": 10, "speed_km_per_s": 1.9, "lifetime_ps": 90, "percent_of_heat": 2.0}, {"branch": 1, "at": "q = (0, 1/3, 1/9)", "equivalent_wavevectors": 4, "frequency_cm-1": 11, "speed_km_per_s": 1.5, "lifetime_ps": 52, "percent_of_heat": 1.9}], "heat_capacity_weighted_anharmonic_linewidth_percent_of_frequency": 6.2, "cubic_forces_at_classical_thermal_displacements_percent_of_harmonic": 18, "four_phonon_percent_of_heat_carrying_phonons_scattering": 12, "tunnelling_percent_of_conductivity": 22}, "structure": {"cell": {"a": 3.924, "b": 15.401, "c": 7.515}, "sites": [["Bi", "4a", 0, 0.0577, 0], ["Bi", "4a", 0, 0.3298, 0.1389], ["O", "4a", 0, 0.1005, 0.7203], ["S", "4a", 0, 0.2989, 0.5002], ["S", "4a", 0, 0.4545, 0.8685]], "relaxed_in": "r²SCAN", "starting_structure": "a calculated one from the Alexandria database"}, "ground_state": {"method": "r²SCAN", "program": "dft", "energy_above_hull_meV_per_atom": 33, "magnetic_order": "none"}, "notes_on_the_results": {"notes": ["The conductivity would be 11% higher without four-phonon scattering, and 1% lower in the relaxation-time approximation.", "Our own correction for the longest sound waves, which phono3py's mesh samples poorly, gives 9% of the conductivity.", "Tunnelling isn't calculated again for the mean values without four-phonon scattering, with one isotope of each element and in grains, but is held at 0.28 W/(m K).", "By the fitted force constants, the lowest optical mode at Γ is 40 cm⁻¹, moving the atoms mostly along a, with 100% of its kinetic energy on Bi (98% on Bi2); and the lowest mode of the waves that double the cell, at q = (1, 0, 1/2) ≡ (0, 1, 1/2), is 27 cm⁻¹, with 85% of its kinetic energy on Bi (43% on Bi1 and 42% on Bi2) and 12% on S. Under 40 cm⁻¹ the fit can be off by tens of cm⁻¹, and can hide a weak instability.", "At 300 K its phonons are strongly damped. Heat then also shifts their frequencies, which is left out, and can change the value by a third or more.", "A separate calculation of its harmonic spectrum, by frozen waves, found no imaginary mode at its own wavevectors.", "The remaining notes are on the crystal's structure and ground state.", "The crystal lies 33 meV per atom above another structure of this formula, one from the Materials Project in space group P4/nmm."]}, "run_times": {"this_property": ["Drawing of randomly displaced supercells: 2 s on 4 vCPUs (AMD EPYC).", "r²SCAN single point, 96 runs: from 8 s (40 atoms, 2×2×2 k-mesh) to 44 s (50 atoms, 3×3×3 k-mesh) on 16 vCPUs (AMD EPYC), summing to 23 min.", "r²SCAN single point, 50 runs: from 18 s (30 atoms, 2×2×2 k-mesh) to 33 s (50 atoms, 4 k-points) on 4 vCPUs (AMD EPYC), summing to 19 min.", "r²SCAN DFPT permittivity and Born charges with their ground state (10 atoms, 80 k-points, further k-points of its own for the field's response): 29 s on 16 vCPUs (AMD EPYC).", "phono3py and FourPhonon, phonon Boltzmann transport with three-phonon scattering and randomly sampled four-phonon processes, after a fit of force constants to given forces (10 atoms, 810 three-phonon q-points): 2.8 min on 16 vCPUs (Intel Xeon).", "Together these used 8.4 vCPU-hours."]}}